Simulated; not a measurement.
{"formula": "Au4AtCl3", "space_group": "Cmm2", "property": "Mössbauer parameters", "of": {"nucleus": "197Au"}, "method": {"name": "r²SCAN+rVV10", "program": "dft", "known_error": "Those of linear gold(I) were 11 to 38% too small, and those of square-planar gold(III) up to 1.9 mm/s off, most of all where the measured one is near zero."}, "notes": ["Spin–orbit coupling is left out, which can move the gradients at and beside Au and At. In our tests it moved some heavy elements' by next to nothing, and Bi's in Bi₂Se₃ by over half.", "The remaining notes are on the crystal's structure and ground state.", "Nearly all the compounds of At from which the hull is built are copies of like elements' compounds, so a missing competing phase is likelier than usual.", "Spin–orbit coupling, left out unless a result names it, is strong in At. In our r²SCAN tests it raised four astatides' formation energies by 0.2 eV per At atom, lowered KAtF₄'s by as much, and narrowed the astatides' gaps by up to 0.9 eV.", "In our tests on compounds of Rh, Ir, Pd, Pt or Au with oxygen or a halogen, the gap in r²SCAN+rVV10 was typically 30 to 50% narrower than HSE06's, which may itself be too wide.", "With spin–orbit coupling a gap in r²SCAN+rVV10 is usually too narrow, so it needn't be nearer the real one than the gap without."], "structure": {"cell": {"a": 5.925, "b": 6.04, "c": 11.853}, "sites": [["Au", "4d", 0.2505, 0, 0], ["Au", "4e", 0, 0.2514, 0.4595], ["At", "2a", 0, 0, 0.8114], ["Cl", "2a", 0, 0, 0.3107], ["Cl", "2b", 0, 0.5, 0.1578], ["Cl", "2b", 0, 0.5, 0.611]], "relaxed_in": "r²SCAN+rVV10", "starting_structure": "a guess, made by putting other elements into another crystal's structure, with its cell estimated from like compounds, by learned potentials and a fit to DFT's volumes"}, "values": {"sites": {"Au1": {"isomer_shift_mm_per_s": null, "quadrupole_splitting_mm_per_s": -2.69, "Vzz_1e21_V_per_m2": -25.1, "asymmetry": 0.28, "Vzz_axis": "towards a neighbouring Cl"}, "Au2": {"isomer_shift_mm_per_s": null, "quadrupole_splitting_mm_per_s": -2.93, "Vzz_1e21_V_per_m2": -26.5, "asymmetry": 0.5, "Vzz_axis": "towards a neighbouring Cl"}}}, "ground_state": {"method": "r²SCAN+rVV10", "program": "dft", "energy_above_hull_meV_per_atom": 50, "magnetic_order": "none"}, "notes_on_the_results": {"notes": ["The parameters are for atoms at rest. Velocities are for the γ ray of 77.3 keV. The splitting has the sign of eQVzz, for the ground level's tabulated quadrupole moment Q of +547 mb (Stone, IAEA, INDC(NDS)-0833, 2021). A site's number counts its element's sites in the structure's order.", "At Au1 the isomer shift comes out as −0.70 mm/s.", "At Au2 the isomer shift comes out as −0.78 mm/s.", "By Löwdin's projections in the DFT code, Au1's d orbitals hold 9.76 electrons, and dxy + dx²−y² − (dxz + dyz)/2 − dz² is +0.16, with z along the axis of Vzz; Au2's d orbitals hold 9.71 electrons, and dxy + dx²−y² − (dxz + dyz)/2 − dz² is +0.22, with z along the axis of Vzz. These counts move charge from anions to cations, so they compare only between sites with like neighbours, and to about 0.03 electron. A positive imbalance makes Vzz more positive, but uneven p orbitals, which aren't counted, often outweigh it.", "The isomer shift is against a source in Pt, from the density at the nucleus by a straight line that is fitted to the measured shifts of 12 sites. It misses those by nearly a fifth of their range, so the shift isn't given as a value."]}, "run_times": {"this_property": ["r²SCAN+rVV10 single point with electric field gradients (8 atoms, 216 k-points): 31 s on 4 vCPUs (Intel Xeon).", "r²SCAN+rVV10 single point (8 atoms, 216 k-points): 43 s on 4 vCPUs (Intel Xeon).", "Together these used 4.9 vCPU-minutes."]}}